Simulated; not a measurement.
{"formula": "Cs2Fe(SO4)2·6H2O", "space_group": "P2_1/c", "property": "band gap and magnetic moments under pressure", "method": {"name": "r²SCAN+U (U = 2.5 eV on Fe), from cells of slightly less and more volume with the shape and atoms relaxed, at 0 K", "program": "dft", "known_error": "In our tests of r²SCAN on nine mostly stiff crystals without moments, the gap's dE/d ln V was on average 1.0 eV from the measured one and its dE/dP 7 meV per GPa, though a soft crystal's error per GPa can be many times that, and those tests say nothing of a magnet's slopes."}, "notes": ["The remaining notes are on the crystal's structure and ground state.", "In our tests on oxides, the gap in r²SCAN with a U missed measured ones by 0.5 eV on average, and was about as often too wide as too narrow.", "r²SCAN+U can choose the wrong magnetic order, or give one to a crystal that really has none."], "caution": "Some of these results are doubtful; see the notes after them.", "structure": {"cell": {"a": 6.387, "b": 12.847, "c": 9.329, "beta": 106.61}, "sites": [["Cs", "4e", 0.3546, 0.1443, 0.63], ["Fe", "2a", 0, 0, 0], ["H", "4e", 0.019, 0.6843, 0.6558], ["H", "4e", 0.0779, 0.5979, 0.7795], ["H", "4e", 0.0956, 0.1306, 0.2401], ["H", "4e", 0.3238, 0.1024, 0.2122], ["H", "4e", 0.3113, 0.6418, 0.524], ["H", "4e", 0.3325, 0.5647, 0.4006], ["S", "4e", 0.2581, 0.6453, 0.1041], ["O", "4e", 0.0029, 0.1103, 0.8256], ["O", "4e", 0.0566, 0.6818, 0.1385], ["O", "4e", 0.1685, 0.1164, 0.1632], ["O", "4e", 0.2018, 0.579, 0.9692], ["O", "4e", 0.2944, 0.5678, 0.4953], ["O", "4e", 0.3882, 0.7362, 0.0823], ["O", "4e", 0.3931, 0.5831, 0.2325]], "relaxed_in": "r²SCAN+U (U = 2.5 eV on Fe)", "starting_structure": "a measured one from the Crystallography Open Database"}, "values": {"gap_slope_with_pressure_meV_per_GPa": -36.8, "gap_slope_with_log_volume_eV": 0.94, "least_direct_gap_slope_with_log_volume_eV": 0.94, "log_moment_slope_with_log_volume": 0.0, "hydrostatic_bulk_modulus_GPa": 25.5}, "ground_state": {"method": "r²SCAN+U", "program": "dft", "energy_above_hull_meV_per_atom": 0, "band_gap_eV": 3.66, "magnetic_order": "ferromagnetic", "kind_of_order_is_decided_in_this_method": false}, "notes_on_the_results": {"notes": ["With 2% less and more volume (steps of 0.02 in ln V), and the shape and atoms relaxed, in the same magnetic order, the pressure changes by +0.53 and −0.49 GPa, which is a bulk modulus of 25.5 GPa. Each 1% of volume changes a by 0.37%, b by 0.26% and c by 0.29%, and the angles too.", "The r²SCAN+U gap changes by −22 meV when squeezed and by +16 meV when stretched, so dE/d ln V is 0.94 eV and dE/dP is −36.8 meV per GPa.", "The gap stays direct, so the least direct gap has nearly the same slope.", "The integral of the spin density's size, which is 0.13 μB per atom, changes by 0.00% when squeezed and by −0.01% when stretched, so d ln m/d ln V is 0.00. The net moment doesn't change.", "A slope of under 1 eV in the volume is within the method's error, so even its sign is unsure.", "The remaining notes are on the crystal's structure and ground state.", "The magnetic order is undecided, since the lowest states are too close to rank with confidence."]}, "run_times": {"this_property": ["r²SCAN+U relaxation in a fixed cell, 7 runs (62 atoms, 63 k-points, spin-polarised): from 84 s (2 steps) to 4.1 min (6 steps) on 16 vCPUs (AMD EPYC), summing to 20 min.", "r²SCAN+U single point with band energies, 3 runs (62 atoms, 63 k-points, spin-polarised): from 87 s (bands at 33 k-points) to 1.8 min (bands at 34 k-points) on 16 vCPUs (AMD EPYC), summing to 4.8 min.", "Together these used 6.7 vCPU-hours."]}}